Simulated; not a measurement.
{"formula": "YZn2Ge", "space_group": "P4/mmm", "property": "orbital make-up of the electronic states", "method": {"name": "r²SCAN, with Löwdin's projections of the states", "program": "our DFT code", "known_error": "In our tests on 61 crystals, our DFT code and VASP agreed within 0.05 eV on a centre and 1 point on a share nine times in ten, but another choice of orbitals often changes a share by 10 to 60% of itself, and typically moves a centre by 0.1 eV, or by 0.3 for an early metal's d and 0.7 for a metal's p."}, "notes": ["Our DFT code projects the states on free atoms' orbitals, made orthogonal by Löwdin's method, and our own script averages over energy, so counts and shares are approximate.", "A shell's centre is the mean energy of the middle 80% of its filled states, over all its element's atoms, and its marks are the means around their 10% and 90% points. Its count includes its share of the bonds, so a formally empty shell has one too.", "In our tests against measurement (in arXiv:1505.05245 and arXiv:2007.11150), r²SCAN put the d states of Zn and Cd 1.6 to 3.2 eV too high.", "Energies are from the Fermi level, and states are counted down to −17 eV. A shell may have gaps between its marks, so its centre is a mean and needn't be a level. Weight in a distant band can pull a mark far out, and the centre too.", "Densities of states are of both spins, and are converged to about 5%, except beside narrow peaks and in dips. Those at the Fermi level are averaged over about 0.1 eV, so beside a steep edge they take in its tail.", "The rest of the states lies in shells that aren't named, such as most elements' outer s, or in no orbital, as between the atoms. Most metals' empty p shells aren't projected on, so their neighbours' counts and shares take in part of that weight.", "The d shell of Y is wide enough to take in part of the neighbours' states, so its weight in the filled states and at the Fermi level can be too high."], "values": {"filled_shells": {"Y 4d": {"electrons_per_atom": 2.8, "centre_eV": -2.51, "lower_mark_eV": -7.2, "upper_mark_eV": -0.5}, "Zn 3d": {"electrons_per_atom": 10.0, "centre_eV": -7.48, "lower_mark_eV": -7.7, "upper_mark_eV": -7.2}, "Ge 4s": {"electrons_per_atom": 1.5, "centre_eV": -8.57, "lower_mark_eV": -9.9, "upper_mark_eV": -4.6}, "Ge 4p": {"electrons_per_atom": 3.3, "centre_eV": -2.79, "lower_mark_eV": -6.1, "upper_mark_eV": -1.0}}, "states_at_the_fermi_level_per_eV_per_atom": 0.26, "mean_states_per_eV_per_atom_in_ranges_from_the_fermi_level": {"−1.5 to 0 eV": 0.4, "−0.3 to 0 eV": 0.25, "0 to 0.3 eV": 0.3, "0 to 1.5 eV": 0.35}, "shares_at_the_fermi_level_percent": {"Y 4d": 48, "Ge 4p": 18, "Ge 4s": 2, "Zn 3d": 1, "the rest": 31}, "states_at_the_fermi_level_per_eV_per_atom_of_its_element": {"Y 4d": 0.5, "Zn 3d": 0.006, "Ge 4s": 0.018, "Ge 4p": 0.18}}, "structure": {"cell": {"a": 4.119, "c": 4.394}, "sites": [["Y", "1a", 0, 0, 0], ["Zn", "2e", 0, 0.5, 0.5], ["Ge", "1c", 0.5, 0.5, 0]], "relaxed_in": "r²SCAN", "starting_structure": "a calculated one from the Alexandria database"}, "ground_state": {"method": "r²SCAN", "program": "our DFT code", "energy_above_hull_meV_per_atom": 177, "magnetic_order": "none"}, "notes_on_the_results": {"notes": ["Within 1.5 eV of the Fermi level the density of states, per eV and atom and averaged over about 0.1 eV, is highest (0.69) at −1.35 eV. It stays above half of that from −2.53 to −0.83 eV, which reaches beyond those 1.5 eV. Within 1.5 eV of the Fermi level it is lowest (0.25) at −0.15 eV."]}, "run_times": {"this_property": ["Our DFT code, r²SCAN single point with density of states (4 atoms, 648 k-points, 3,840-point k-mesh for the density of states): 32 s on 4 vCPUs (Intel Xeon)."]}}